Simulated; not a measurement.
{"formula": "YBi2SbO8", "space_group": "Cmmm", "property": "Bader charges", "method": {"name": "r²SCAN, with Bader's analysis of the density", "program": "our DFT code", "known_error": "In our tests on over 100 crystals, our DFT code's and VASP's mean charges of an element differed by 0.01 e in the median, and by about 0.3 e at most, in perchlorates, where our DFT code's match a calculation with all the electrons."}, "notes": ["Sites are numbered by element in the order of the structure's list, and are given only where an element's atoms differ by 0.05 e or more.", "A Bader charge is not an oxidation state: in a salt it's usually smaller, and in an alloy it also counts how the atoms share the space.", "Our own script averages the atoms' charges, and gives any maximum of the density on a bond between two like atoms of a non-metal or metalloid to those atoms.", "Electrons between the atoms, as in an electride, count as an atom's unless the density has a maximum there.", "The values leave out spin–orbit coupling."], "caution": "The crystal's structure or ground state is in some doubt; see the notes after the results.", "values": {"mean_charges_e": {"Y": 2.3, "Bi": 2.28, "Sb": 3.04, "O": -1.24}, "charges_of_unlike_sites_e": {"O1": -1.22, "O2": -1.18, "O3": -1.27}, "mean_basin_volumes_Å3": {"Y": 13.0, "Bi": 15.3, "Sb": 9.4, "O": 14.8}}, "structure": {"cell": {"a": 7.032, "b": 7.067, "c": 6.885}, "sites": [["Y", "2a", 0, 0, 0], ["Bi", "4l", 0, 0.5, 0.2548], ["Sb", "2d", 0, 0, 0.5], ["O", "4i", 0, 0.3158, 0], ["O", "4j", 0, 0.2859, 0.5], ["O", "8o", 0.1836, 0, 0.2779]], "relaxed_in": "r²SCAN", "starting_structure": "a calculated one from the Alexandria database"}, "ground_state": {"method": "r²SCAN", "program": "our DFT code", "energy_above_hull_meV_per_atom": 103, "magnetic_order": "none"}, "notes_on_the_results": {"notes": ["The remaining notes are on the crystal's structure and ground state.", "By the formula's charges, its Bi has a partly filled s shell, so in the real crystal those ions may split into two valences and open a gap. In our tests BaBiO₃, SrBiO₃ and BiO₂ were metals with one Bi site, but had gaps in lower forms with two."]}, "run_times": {"this_property": ["Our DFT code, r²SCAN single point with Bader charges (12 atoms, 500 k-points): 35 s on 4 vCPUs (AMD EPYC)."]}}